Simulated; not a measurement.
{"formula": "EuCuOSe", "space_group": "P4/nmm", "property": "surface energy and work function", "of": {"face": "(0 0 1)", "terminations": ["half a plane of Se, with 2 Cu at 1.49 Å beneath it as cut", "half a plane of Se, with Eu at 1.84 Å beneath it as cut"]}, "method": {"name": "r²SCAN on a slab", "program": "dft", "known_error": "In our r²SCAN tests on four faces of Fe and Ni, work functions were 0.25 to 1.0 eV too low, and Fe's mean surface energy matched measurement; other magnets' are untested."}, "notes": ["The slab was started in the crystal's magnetic order, and no other was tried at the face.", "Its f electrons can settle in other orbitals than the crystal's, which isn't checked directly. In our tests that moved a metal's surface energy by about 0.1 J/m², and made an oxide's far too high.", "The surface stress is rough: in our test on one face of a metal, it went from 0.8 to 1.9 N/m with the mesh and the thickness.", "The moments are sizes, for each element's outermost atoms, however deep those lie. Each is within a sphere whose radius is about 0.4 of its atom's shortest bond, so a change in that bond at the face changes the value by that alone.", "The cut leaves half of one plane on each side, and a face that ends in a whole plane can have very different values.", "The cut breaks 12.7 Cu–Se (2.48 Å) and 12.7 Eu–Se (3.35 Å) bonds per nm², for the two new faces together.", "The slab's two sides differ, so its energy and stress are their means, and any pair of numbers is in the order of the terminations.", "The slab is bare and stoichiometric. A learned potential (PET-OMat) chose its cut and starting positions, from which r²SCAN relaxed it, with its middle held. A reconstruction may have been missed, and no other thickness was tried.", "The remaining notes are on the crystal's structure and ground state.", "r²SCAN can make the volume of a compound of divalent Eu 5% too small. It also binds trivalent Eu too weakly, by about 0.6 eV for each Eu atom beyond its usual error, in our test against measurement.", "r²SCAN can choose the wrong magnetic order in a metal."], "caution": "The crystal's structure or ground state is in some doubt; see the notes after the results.", "values": {"mean_surface_energy_J_per_m2": 0.82, "work_function_eV": [5.45, 5.41], "mean_tensile_surface_stress_averaged_over_directions_N_per_m": -0.7, "outer_atoms_move_out_from_slab_middle_A": [{"Se": 0.59}, {"Se": -0.2}], "moment_within_spheres_of_topmost_atoms_μB": [{"Eu": 6.17}, {"Eu": 6.1}], "their_moment_within_spheres_in_the_crystal_μB": [{"Eu": 6.14}, {"Eu": 6.14}]}, "structure": {"origin_choice": 2, "cell": {"a": 3.964, "c": 8.943}, "sites": [["Eu", "2c", 0.25, 0.25, 0.3719], ["Cu", "2a", 0.75, 0.25, 0], ["O", "2b", 0.75, 0.25, 0.5], ["Se", "2c", 0.25, 0.25, 0.8338]], "relaxed_in": "r²SCAN", "starting_structure": "a calculated one from the Materials Project", "slab": {"atoms": 32, "thickness_A": 17.9, "surface_cell": {"a": 3.96, "b": 7.93, "gamma": 90.0}}}, "ground_state": {"method": "r²SCAN", "program": "dft", "energy_above_hull_meV_per_atom": 0, "magnetic_order": "ferromagnetic", "kind_of_order_is_decided_in_this_method": false}, "notes_on_the_results": {"notes": ["Relaxing forms new Cu–Cu bonds of 2.60 Å.", "Another cut of this face gives 0.98 J/m², as the mean of its two sides.", "Another cut of this face gives 0.8 J/m².", "The remaining notes are on the crystal's structure and ground state.", "Its Eu has a moment of about 6 μB, which marks it as trivalent, or nearly so. The real trivalent ion has no moment in its ground state, since its orbital moment, which is left out here, cancels its spin. r²SCAN also puts its one empty majority-spin 4f level at or just above the Fermi level, which closes any real gap or makes it far too narrow.", "The magnetic order is undecided, since the lowest states are too close to rank with confidence.", "r²SCAN puts europium's filled 4f states too high, which often closes a gap, and then makes its magnetic order unreliable. In that functional the crystal's electrons nearly fill whole bands, so the real one may well be a semiconductor."]}, "run_times": {"this_property": ["The learned potential PET-OMat, first guess at the structure, which DFT may not use (8 atoms): 10 s on 4 vCPUs (AMD EPYC).", "The learned potential PET-OMat, screening and relaxations of candidate slabs, 3 runs (at most 96 atoms): from 32 s (1 face) to 2.7 min (12 faces) on 16 vCPUs, summing to 3.9 min.", "r²SCAN relaxation in a fixed cell, 5 runs (spin-polarised, cell with vacuum): from 37 s (16 atoms, 100 k-points, 4 steps) to 2.2 min (32 atoms, 40 k-points, 5 steps) on 16 vCPUs (AMD EPYC), summing to 8.1 min.", "r²SCAN single point, 10 runs (spin-polarised): from 20 s (8 atoms, 1,568 k-points) to 2.1 min (32 atoms, 98 k-points, cell with vacuum) on 16 vCPUs (AMD EPYC), summing to 11 min.", "Together these used 6.2 vCPU-hours.", "These runs were for 5 cuts of its faces together."]}}